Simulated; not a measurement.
{"formula": "TiBr4", "space_group": "Pa-3", "property": "relaxed structure and ground state", "method": {"name": "r²SCAN+rVV10", "program": "dft", "in_general": "The crystal is relaxed with density functional theory in a plane-wave PAW code, using r²SCAN+rVV10, with spin. That is r²SCAN, a meta-GGA functional, with the nonlocal rVV10 term for dispersion forces. DFT starts from a learned potential's guess (PET-MAD or PET-OMat) where that lies near the starting structure, and from the starting structure too where the guess goes far. A few collinear magnetic orders are tried wherever a moment survives, and the relaxation keeps the starting symmetry unless such an order lowers it. All this is at 0 K, for perfectly ordered crystals, without zero-point energy, spin–orbit coupling or a Hubbard U."}, "values": {"volume_Å3_per_atom": 34.0, "density_g_per_cm3": 3.59, "formation_energy_eV_per_atom": -1.333, "cohesive_energy_eV_per_atom": 3.5, "band_gap_eV": 2.97, "least_direct_gap_eV": 2.97, "magnetic_order": "none"}, "structure": {"cell": {"a": 11.079}, "sites": [["Ti", "8c", 0.1286, 0.1286, 0.1286], ["Br", "8c", 0.2495, 0.2495, 0.2495], ["Br", "24d", 0.0054, 0.2494, 0.0095]], "relaxed_in": "r²SCAN+rVV10", "starting_structure": "a measured one from the Crystallography Open Database", "before_relaxation": {"space_group": "Pa-3", "cell": {"a": 11.258}, "sites": [["Ti", "8c", 0.1311, 0.1311, 0.1311], ["Br", "8c", 0.248, 0.248, 0.248], ["Br", "24d", 0.0094, 0.2482, 0.0165]]}}, "measured": ["Measured at an unlisted temperature: a = 11.258 Å (Zhurnal Neorganicheskoi Khimii 35, 882, 1990; COD 1535632). The relaxed volume is 4.7% smaller. In the measured cell, the relaxed fractional coordinates put every atom within 0.10 Å of its measured place."], "notes_on_the_results": {"notes": ["Relaxed TiBr₄: space group Pa-3, 40 atoms in the primitive cell, 34.00 Å³ per atom, 3.59 g/cm³", "Neighbours: Ti has 4 Br at 2.32 Å [TiBr₄ tetrahedron]. Br1 has 1 Ti at 2.32 Å. Br2 has 1 Ti at 2.32 Å.", "The strongest bonds, judged by their lengths, form separate TiBr₄ groups, and the shortest contact between those is Br–Br at 3.89 Å.", "Formation energy: −1.333 eV per atom, from ω-Ti (space group P6/mmm, lower in r²SCAN+rVV10 than its usual form) and solid Br₂ (space group Cmce).", "Magnetism: no moments survive from a start with parallel spins.", "Band gap (r²SCAN+rVV10): 2.97 eV, direct, at Γ."]}, "run_times": {"this_calculation": ["The learned potential PET-MAD, first guess at the structure, which DFT may not use (40 atoms): 17 s on 4 vCPUs (AMD EPYC).", "r²SCAN+rVV10 single point (40 atoms, 2×2×2 k-mesh, spin-polarised): 38 s on 16 vCPUs (Intel Xeon).", "r²SCAN+rVV10 relaxation, 2 runs (40 atoms): 15 s (2×2×2 k-mesh, 6 steps) and 38 s (32 k-points, 2 steps) on 16 vCPUs.", "r²SCAN+rVV10 single point with band energies, 2 runs (40 atoms, 2×2×2 k-mesh): 7 s (bands at 2 k-points) and 14 s (bands at 18 k-points) on 16 vCPUs (AMD EPYC).", "Together these used 31 vCPU-minutes."]}}